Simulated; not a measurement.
{"formula": "Ta2Cr3Al", "space_group": "R-3m", "property": "electric field gradients and quadrupole couplings", "method": {"name": "r²SCAN", "program": "dft", "known_error": "In our tests on 74 crystals, 83 quadrupole couplings of various elements lay typically 10% from the measured ones, and within 25% four times in five, though small ones can be far off."}, "notes": ["The gradients are for atoms at rest. Vzz is the tensor's principal value of largest size. A coupling is the size of eQVzz/h, for the isotope's tabulated quadrupole moment Q (Stone, IAEA, INDC(NDS)-0833, 2021).", "Spin–orbit coupling is left out, which can move the gradients at and beside Ta. In our tests it moved some heavy elements' by next to nothing, and Bi's in Bi₂Se₃ by over half.", "The remaining notes are on the crystal's structure and ground state.", "r²SCAN puts the magnetic metals Cr, Fe and Co too low in energy beside many of their compounds, so one that has been made can seem unstable, most of all where that element is among its competing phases."], "caution": "Some of these results are doubtful; see the notes after them.", "structure": {"cell": {"a": 4.814, "c": 12.539}, "sites": [["Ta", "6c", 0, 0, 0.3779], ["Cr", "9d", 0.5, 0, 0.5], ["Al", "3a", 0, 0, 0]], "relaxed_in": "r²SCAN", "starting_structure": "a calculated one from the Alexandria database"}, "values": {"sites": {"Ta": {"Vzz_1e21_V_per_m2": -1.8, "asymmetry": 0.0, "isotope": "181Ta", "quadrupole_coupling_size_MHz": 138, "highest_NQR_line_MHz": 29.5}, "Cr": {"Vzz_1e21_V_per_m2": 3.0, "asymmetry": 0.12, "isotope": "53Cr", "quadrupole_coupling_size_MHz": 10.9, "highest_NQR_line_MHz": 5.46}, "Al": {"Vzz_1e21_V_per_m2": -1.78, "asymmetry": 0.0, "Vzz_axis": "along c", "isotope": "27Al", "quadrupole_coupling_size_MHz": 6.33, "highest_NQR_line_MHz": 1.9}}}, "ground_state": {"method": "r²SCAN", "program": "dft", "energy_above_hull_meV_per_atom": 75, "magnetic_order": "none"}, "notes_on_the_results": {"notes": ["By Löwdin's projections, Al's p orbital along the axis of Vzz holds 0.87 electrons, and the two across it 0.85 each on average. These counts move charge from anions to cations, so they compare only between sites with like neighbours, and to about 0.03 electron. In our tests an imbalance of under 0.2 electron followed the gradient poorly.", "At Ta and Cr, a coarser mesh of k-points may change the gradient by up to a quarter, or by 0.04 × 10²¹ V/m² where it is small."]}, "run_times": {"this_property": ["r²SCAN single point with electric field gradients (6 atoms, 17×17×17 k-mesh): 8 s on 16 vCPUs (AMD EPYC).", "r²SCAN single point with electric field gradients (6 atoms, 13×13×13 k-mesh): 17 s on 4 vCPUs (AMD EPYC).", "r²SCAN single point (6 atoms, 10×10×10 k-mesh): 11 s on 4 vCPUs (AMD EPYC).", "Together these used 4.0 vCPU-minutes."]}}